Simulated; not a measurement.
{"formula": "Y3Ir8B6", "space_group": "Fmmm", "property": "electric field gradients and quadrupole couplings", "method": {"name": "r²SCAN", "program": "dft", "known_error": "These runs use's own PAW data, which differ from the ground state's."}, "notes": ["The gradients are for atoms at rest. Vzz is the tensor's principal value of largest size. A coupling is the size of eQVzz/h, for the isotope's tabulated quadrupole moment Q (Stone, IAEA, INDC(NDS)-0833, 2021). A site's number counts its element's sites in the structure's order.", "Spin–orbit coupling is left out, which can move the gradients at and beside Ir. In our tests it moved some heavy elements' by next to nothing, and Bi's in Bi₂Se₃ by over half."], "caution": "Some of these results are doubtful; see the notes after them.", "structure": {"cell": {"a": 5.501, "b": 9.675, "c": 17.329}, "sites": [["Y", "4a", 0, 0, 0], ["Y", "8i", 0, 0, 0.179], ["Ir", "8f", 0.25, 0.25, 0.25], ["Ir", "8i", 0, 0, 0.4138], ["Ir", "16j", 0.25, 0.25, 0.0858], ["B", "8h", 0, 0.3301, 0], ["B", "16m", 0, 0.1518, 0.3255]], "relaxed_in": "r²SCAN", "starting_structure": "a guess, made by putting other elements into another crystal's structure, and relaxing or resizing it with learned potentials"}, "values": {"sites": {"Y1": {"Vzz_1e21_V_per_m2": 8.54, "asymmetry": 0.17}, "Y2": {"Vzz_1e21_V_per_m2": 6.19, "asymmetry": 0.85}, "Ir1": {"Vzz_1e21_V_per_m2": -8.71, "asymmetry": 0.24, "Vzz_axis": "along a", "isotope": "191Ir", "quadrupole_coupling_size_MHz": 172, "highest_NQR_line_MHz": 86.7}, "Ir2": {"Vzz_1e21_V_per_m2": 7.79, "asymmetry": 0.58, "Vzz_axis": "along a", "isotope": "191Ir", "quadrupole_coupling_size_MHz": 154, "highest_NQR_line_MHz": 81.0}, "Ir3": {"Vzz_1e21_V_per_m2": -9.39, "asymmetry": 0.61, "Vzz_axis": "along a", "isotope": "191Ir", "quadrupole_coupling_size_MHz": 185, "highest_NQR_line_MHz": 98.3}, "B1": {"Vzz_1e21_V_per_m2": -0.14, "asymmetry": 0.08, "isotope": "11B", "quadrupole_coupling_size_MHz": 0.141, "highest_NQR_line_MHz": 0.071}, "B2": {"Vzz_1e21_V_per_m2": 0.98, "asymmetry": 0.91, "isotope": "11B", "quadrupole_coupling_size_MHz": 0.96, "highest_NQR_line_MHz": 0.542}}}, "ground_state": {"method": "r²SCAN", "program": "dft", "energy_above_hull_meV_per_atom": 0, "magnetic_order": "none"}, "notes_on_the_results": {"notes": ["By Löwdin's projections in the DFT code, Ir1's d orbitals hold 7.82 electrons, and dxy + dx²−y² − (dxz + dyz)/2 − dz² is +0.15, with z along the axis of Vzz; Ir2's d orbitals hold 7.86 electrons, and dxy + dx²−y² − (dxz + dyz)/2 − dz² is −0.31, with z along the axis of Vzz; Ir3's d orbitals hold 7.87 electrons, and dxy + dx²−y² − (dxz + dyz)/2 − dz² is +0.08, with z along the axis of Vzz. These counts move charge from anions to cations, so they compare only between sites with like neighbours, and to about 0.03 electron. A positive imbalance makes Vzz more positive, but uneven p orbitals, which aren't counted, often outweigh it.", "The gradient at Ir1, Ir2 and Ir3 is less sure than the known error says.", "At Y1, Y2, B1 and B2, a coarser mesh of k-points may change the gradient by up to a quarter, or by 0.04 × 10²¹ V/m² where it is small.", "Where the asymmetry is near 1, Vzz's sign and axis say little."]}, "run_times": {"this_property": ["r²SCAN single point with electric field gradients (17 atoms, 1,029 k-points): 3.0 min on 4 vCPUs (Intel Xeon).", "r²SCAN single point with electric field gradients on a coarser k-mesh as a check (17 atoms, 405 k-points): 44 s on 4 vCPUs (Intel Xeon).", "r²SCAN single point (17 atoms, 405 k-points): 17 s on 16 vCPUs (AMD EPYC).", "Together these used 20 vCPU-minutes."]}}